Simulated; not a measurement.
{"formula": "C9H20Cl2N2O5Pt", "space_group": "P-1", "property": "spin–orbit splittings at the band edges", "method": {"name": "r²SCAN with spin–orbit coupling", "program": "dft", "known_error": "In our tests on 11 semiconductors with no atom heavier than tellurium, r²SCAN's split-off energies were typically 5% under the measured ones (in Carrier and Wei, arXiv:cond-mat/0403409), while its gaps are usually too narrow, and its spin splittings have had only one test against measurement (Sakano et al., arXiv:1205.3005)."}, "notes": ["The bands, and so the gap, were made self-consistent with spin–orbit coupling, with no atom moved.", "The crystal has an inversion, which with time reversal keeps every level twofold, so no band's spins are split.", "Coordinates of k are in the reciprocal axes of the conventional cell.", "The remaining notes are on the crystal's structure and ground state.", "In a crystal of molecules, the gap in r²SCAN+rVV10 was typically 35 to 45% narrower than by G₀W₀ in our tests."], "values": {"r²SCAN_gap_without_the_coupling_eV": 2.79, "r²SCAN_gap_with_the_coupling_eV": 2.8, "valence_top_at": "near k = (0.33, 0, 0.17)", "conduction_bottom_at": "zone-boundary point k = (0, 0.5, −0.5)", "valence_spin_splitting_meV": 0, "valence_spin_splitting_coefficient_α_eV_Å": 0, "conduction_spin_splitting_meV": 0, "conduction_spin_splitting_coefficient_α_eV_Å": 0}, "structure": {"cell": {"a": 8.04, "b": 8.316, "c": 10.897, "alpha": 89.02, "beta": 79.42, "gamma": 83.83}, "sites": [["N", "2i", 0.0235, 0.3763, 0.3375], ["N", "2i", 0.2841, 0.1301, 0.3538], ["H", "2i", -0.0115, 0.6047, 0.755], ["H", "2i", 0.0499, 0.535, 0.6036], ["H", "2i", 0.0436, 0.7886, 0.5203], ["H", "2i", 0.0991, 0.9678, 0.3474], ["H", "2i", 0.0885, 0.8552, 0.9583], ["H", "2i", 0.1086, 0.357, 0.8572], ["H", "2i", 0.1361, 0.0976, 0.2177], ["H", "2i", 0.1393, 0.808, 0.6528], ["H", "2i", 0.1803, 0.1305, 0.5482], ["H", "2i", 0.2272, 0.8427, 0.0702], ["H", "2i", 0.3029, 0.9473, 0.4867], ["H", "2i", 0.3096, 0.7979, 0.9088], ["H", "2i", 0.2917, 0.305, 0.745], ["H", "2i", 0.3123, 0.4575, 0.5395], ["H", "2i", 0.3725, 0.4691, 0.9011], ["H", "2i", 0.403, 0.1239, 0.5101], ["H", "2i", 0.417, 0.9116, 0.28], ["H", "2i", 0.4261, 0.0779, 0.1735], ["H", "2i", 0.4621, 0.2736, 0.9257], ["H", "2i", 0.453, 0.9306, 0.7048], ["Pt", "2i", 0.2767, 0.3829, 0.332], ["C", "2i", 0.0221, 0.7862, 0.622], ["C", "2i", 0.1207, 0.0915, 0.3192], ["C", "2i", 0.2019, 0.1124, 0.8557], ["C", "2i", 0.215, 0.8727, 0.9745], ["C", "2i", 0.2342, 0.287, 0.8426], ["C", "2i", 0.2473, 0.3603, 0.0637], ["C", "2i", 0.292, 0.0795, 0.4839], ["C", "2i", 0.3406, 0.3476, 0.93], ["C", "2i", 0.4291, 0.0411, 0.2694], ["O", "2i", 0.0906, 0.3786, 0.0888], ["O", "2i", 0.1418, 0.0411, 0.7808], ["O", "2i", 0.2158, 0.4126, 0.516], ["O", "2i", 0.2452, 0.041, 0.9585], ["O", "2i", 0.35, 0.3507, 0.1434], ["Cl", "2i", 0.2438, 0.6608, 0.3031], ["Cl", "2i", 0.4328, 0.6206, 0.6602]], "relaxed_in": "r²SCAN+rVV10", "starting_structure": "a measured one from the Crystallography Open Database"}, "ground_state": {"method": "r²SCAN+rVV10", "program": "dft", "energy_above_hull_meV_per_atom": 196, "magnetic_order": "none"}, "notes_on_the_results": {"notes": ["Without the coupling, neither edge is a threefold level that lies clear of the other bands, so no split-off energy is given."]}, "run_times": {"this_property": ["r²SCAN single point, 2 runs (78 atoms): 7 s (18 k-points) and 42 s (60 k-points) on 16 vCPUs.", "r²SCAN single point with band energies, 3 runs (78 atoms, 18 k-points): from 17 s (bands at 15 k-points) to 35 s (bands at 67 k-points) on 16 vCPUs, summing to 78 s.", "r²SCAN+SOC single point with band energies (78 atoms, 18 k-points, with a search for the band edges over many further k-points): 51 s on 16 vCPUs (Intel Xeon).", "Together these used 47 vCPU-minutes."]}}